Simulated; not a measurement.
{"formula": "Ag3Zn", "space_group": "Pmmn", "property": "orbital make-up of the electronic states", "method": {"name": "r²SCAN, with Löwdin's projections of the states", "program": "our DFT code", "known_error": "In our tests on 61 crystals, our DFT code and VASP agreed within 0.05 eV on a centre and 1 point on a share nine times in ten, but another choice of orbitals often changes a share by 10 to 60% of itself, and typically moves a centre by 0.1 eV, or by 0.3 for an early metal's d and 0.7 for a metal's p."}, "notes": ["Our DFT code projects the states on free atoms' orbitals, made orthogonal by Löwdin's method, and our own script averages over energy, so counts and shares are approximate.", "A shell's centre is the mean energy of the middle 80% of its filled states, over all its element's atoms, and its marks are the means around their 10% and 90% points. Its count includes its share of the bonds, so a formally empty shell has one too.", "In our tests against measurement (in arXiv:1505.05245 and arXiv:2007.11150), r²SCAN put the d states of Zn and Cd 1.6 to 3.2 eV too high.", "Energies are from the Fermi level, and states are counted down to −12 eV, or −17 for Zn 3d. A shell may have gaps between its marks, so its centre is a mean and needn't be a level. Weight in a distant band can pull a mark far out, and the centre too.", "Densities of states are of both spins, and are converged to about 5%, except beside narrow peaks and in dips. Those at the Fermi level are averaged over about 0.1 eV, so beside a steep edge they take in its tail."], "caution": "Some of these results are doubtful; see the notes after them.", "structure": {"origin_choice": 2, "cell": {"a": 4.664, "b": 5.719, "c": 4.932}, "sites": [["Ag", "2a", 0.25, 0.25, 0.1595], ["Ag", "4e", 0.25, 0.5005, 0.6689], ["Zn", "2b", 0.25, 0.75, 0.1729]], "relaxed_in": "r²SCAN", "starting_structure": "a calculated one from the Alexandria database"}, "values": {"filled_shells": {"Ag 4d": {"electrons_per_atom": 9.9, "centre_eV": -5.03, "lower_mark_eV": -6.4, "upper_mark_eV": -3.7}, "Zn 3d": {"electrons_per_atom": 10.0, "centre_eV": -7.69, "lower_mark_eV": -7.8, "upper_mark_eV": -7.0}}, "states_at_the_fermi_level_per_eV_per_atom": 0.25, "mean_states_per_eV_per_atom_in_ranges_from_the_fermi_level": {"−1.5 to 0 eV": 0.27, "−0.3 to 0 eV": 0.26, "0 to 0.3 eV": 0.25, "0 to 1.5 eV": 0.27}, "shares_at_the_fermi_level_percent": {"Ag 4d": 11, "the rest": 89}, "states_at_the_fermi_level_per_eV_per_atom_of_its_element": {"Ag 4d": 0.035, "Zn 3d": 0.004}}, "ground_state": {"method": "r²SCAN", "program": "our DFT code", "energy_above_hull_meV_per_atom": 18, "magnetic_order": "none"}, "notes_on_the_results": {"notes": ["Within 1.5 eV of the Fermi level the density of states, per eV and atom and averaged over about 0.1 eV, is highest (0.30) at +0.90 eV. Within 1.5 eV of the Fermi level it is lowest (0.23) at the upper end of that range.", "The rest of the states lies in shells that aren't named, such as most elements' outer s, or in no orbital, as between the atoms. At the Fermi level it is so large that the named shells are a poor description. Most metals' empty p shells aren't projected on, so their neighbours' counts and shares take in part of that weight."]}, "run_times": {"this_property": ["Our DFT code, r²SCAN single point with density of states (8 atoms, 336 k-points, 2,184-point k-mesh for the density of states): 38 s on 16 vCPUs (Intel Xeon)."]}}